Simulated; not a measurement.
{"formula": "Ti4NbC4", "space_group": "I4/m", "property": "orbital make-up of the electronic states", "method": {"name": "r²SCAN, with Löwdin's projections of the states", "program": "our DFT code", "known_error": "In our tests on 61 crystals, our DFT code and VASP agreed within 0.05 eV on a centre and 1 point on a share nine times in ten, but another choice of orbitals often changes a share by 10 to 60% of itself, and typically moves a centre by 0.1 eV, or by 0.3 for an early metal's d and 0.7 for a metal's p."}, "notes": ["Our DFT code projects the states on free atoms' orbitals, made orthogonal by Löwdin's method, and our own script averages over energy, so counts and shares are approximate.", "A shell's centre is the mean energy of the middle 80% of its filled states, over all its element's atoms, and its marks are the means around their 10% and 90% points. Its count includes its share of the bonds, so a formally empty shell has one too.", "Energies are from the Fermi level, and states are counted down to −17 eV. A shell may have gaps between its marks, so its centre is a mean and needn't be a level. Weight in a distant band can pull a mark far out, and the centre too.", "Densities of states are of both spins, and are converged to about 5%, except beside narrow peaks and in dips. Those at the Fermi level are averaged over about 0.1 eV, so beside a steep edge they take in its tail.", "The rest of the states lies in shells that aren't named, such as most elements' outer s, or in no orbital, as between the atoms. Most metals' empty p shells aren't projected on, so their neighbours' counts and shares take in part of that weight."], "structure": {"cell": {"a": 6.932, "c": 4.303}, "sites": [["Ti", "8h", 0.1848, 0.3889, 0], ["Nb", "2a", 0, 0, 0], ["C", "8h", 0.099, 0.7005, 0]], "relaxed_in": "r²SCAN", "starting_structure": "a calculated one from the Alexandria database"}, "values": {"filled_shells": {"Ti 3d": {"electrons_per_atom": 2.7, "centre_eV": -2.85, "lower_mark_eV": null, "upper_mark_eV": -0.6}, "Nb 4d": {"electrons_per_atom": 4.0, "centre_eV": null, "lower_mark_eV": null, "upper_mark_eV": -0.5}, "C 2p": {"electrons_per_atom": 3.3, "centre_eV": -3.4, "lower_mark_eV": -5.1, "upper_mark_eV": -1.9}}, "states_at_the_fermi_level_per_eV_per_atom": 0.42, "mean_states_per_eV_per_atom_in_ranges_from_the_fermi_level": {"−1.5 to 0 eV": 0.34, "−0.3 to 0 eV": 0.4, "0 to 0.3 eV": 0.36, "0 to 1.5 eV": 0.4}, "shares_at_the_fermi_level_percent": {"Ti 3d": 57, "Nb 4d": 28, "C 2p": 12, "the rest": 3}, "states_at_the_fermi_level_per_eV_per_atom_of_its_element": {"Ti 3d": 0.54, "Nb 4d": 1.06, "C 2p": 0.11}}, "ground_state": {"method": "r²SCAN", "program": "our DFT code", "energy_above_hull_meV_per_atom": 41, "magnetic_order": "none"}, "notes_on_the_results": {"notes": ["Part of Nb 4d lies far down, among the s bands, which pull its lower mark down to −8.2 eV, and can pull its centre too, which comes out at −2.97 eV, so neither is given as a value.", "Part of Ti 3d lies far down, among the s bands, which pull its lower mark down to −7.6 eV, so that isn't given as a value.", "Within 1.5 eV of the Fermi level the density of states, per eV and atom and averaged over about 0.1 eV, is highest (0.55) at +0.65 eV. Within 1.5 eV of the Fermi level it is lowest (0.21) at −0.40 eV."]}, "run_times": {"this_property": ["Our DFT code, r²SCAN single point with density of states (9 atoms, 10×10×10 k-mesh, 18×18×18 k-mesh for the density of states): 24 s on 16 vCPUs (AMD EPYC)."]}}